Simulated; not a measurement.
{"formula": "Mg6RhAu5", "space_group": "Cmmm", "property": "plasma frequency and Fermi velocity", "method": {"name": "r²SCAN", "program": "The DFT code and BoltzTraP2 26.3.1", "known_error": "In our tests on 28 metals, its plasma frequencies missed the measured ones by 13% in the median and were mostly too high, most of all in the magnets Fe and FeSn, at 1.7 and 2.6 times the measured."}, "notes": ["BoltzTraP2 interpolated the bands from 5597 irreducible k-points. The sums over the Fermi surface are at 300 K, without spin–orbit coupling. The plasma frequency is Drude's, unscreened. All electrons are taken to have one mean free path λ, which isn't calculated. Correlations that make electrons heavier are left out."], "structure": {"cell": {"a": 4.6, "b": 13.842, "c": 6.394}, "sites": [["Mg", "4k", 0, 0, 0.2451], ["Mg", "8n", 0, 0.3375, 0.2437], ["Rh", "2b", 0.5, 0, 0], ["Au", "2c", 0.5, 0, 0.5], ["Au", "4i", 0, 0.1635, 0], ["Au", "4j", 0, 0.1715, 0.5]], "relaxed_in": "r²SCAN", "starting_structure": "a calculated one from the Alexandria database"}, "values": {"plasma_frequency_eV": 7.03, "rms_fermi_velocity_1e5_m_per_s": 10.1, "resistivity_times_mean_free_path_1e-16_ohm_m2": 10.4, "lowest_plasma_frequency_eV": 6.64, "highest_plasma_frequency_eV": 7.34, "resistivity_times_mean_free_path_along_best_axis_1e-16_ohm_m2": 9.76, "resistivity_times_mean_free_path_along_worst_axis_1e-16_ohm_m2": 11.0}, "ground_state": {"method": "r²SCAN", "program": "dft", "energy_above_hull_meV_per_atom": 13, "magnetic_order": "none"}, "notes_on_the_results": {"notes": ["The plasma frequency is 7.34 eV along a, 7.09 along b and 6.64 along c, with a root mean square of 7.03. On their own k-mesh, these sums have 0.32 states per eV and atom at the Fermi level.", "The resistivity times λ is 9.76 × 10⁻¹⁶ Ω m² along a, 10.6 along b and 11.0 along c, with a harmonic mean of 10.4.", "The remaining notes are on the crystal's structure and ground state.", "The crystal's relaxation began in space group P2/m with 12 atoms in the primitive cell, and ended within 0.03 Å of the higher symmetry of space group Cmmm."]}, "run_times": {"this_property": ["r²SCAN single point with band energies, 15 runs (12 atoms, 216 k-points): from 16 s (bands at 108 k-points) to 37 s (bands at 1,057 k-points) on 16 vCPUs (AMD EPYC), summing to 6.2 min.", "BoltzTraP2, band interpolation and Boltzmann transport, 4 runs (12 atoms): from 12 s (6 bands, 108 irreducible k-points) to 38 s (8 bands, 2,114 irreducible k-points) on 4 vCPUs (AMD EPYC), summing to 88 s.", "BoltzTraP2, band interpolation and Boltzmann transport (12 atoms, 8 bands, 5,597 irreducible k-points): 82 s on 32 vCPUs (Intel Xeon).", "Together these used 2.5 vCPU-hours."]}}